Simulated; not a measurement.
{"formula": "RbAuI3", "space_group": "C2/m", "property": "relaxed structure and ground state", "method": {"name": "rev-vdW-DF2", "program": "VASP 6.6.1", "in_general": "The crystal is relaxed with density functional theory in VASP, a plane-wave PAW code, using rev-vdW-DF2, a nonlocal van der Waals functional, with spin. DFT starts from a learned potential's guess (PET-MAD or PET-OMat) where that lies near the starting structure, and from the starting structure too where the guess goes far. A few collinear magnetic orders are tried wherever a moment survives, and the relaxation keeps the starting symmetry unless such an order lowers it. All this is at 0 K, for perfectly ordered crystals, without zero-point energy, spin–orbit coupling or a Hubbard U. VASP gives the energies, forces and stresses, and our own optimiser moves the atoms and the cell, with the stress corrected for the finite cutoff.", "caveats": ["Spin–orbit coupling, which is left out, may narrow or close this gap. In our tests on 207 iodides, pooled over methods from PBE and r²SCAN to hybrids and G₀W₀, it took 0.2 eV off the gap in the median, and up to 0.5."]}, "structure": {"cell": {"a": 13.281, "b": 7.918, "c": 8.636, "beta": 118.25}, "sites": [["Rb", "4i", 0.223, 0, 0.7199], ["Au", "2a", 0, 0, 0], ["Au", "2d", 0, 0.5, 0.5], ["I", "4i", 0.2241, 0, 0.1457], ["I", "8j", 0.0383, 0.2609, 0.311]], "relaxed_in": "rev-vdW-DF2", "starting_structure": "a measured one from the Crystallography Open Database", "before_relaxation": {"space_group": "C2/m", "cell": {"a": 13.594, "b": 7.932, "c": 8.725, "beta": 119.74}, "sites": [["Rb", "4i", 0.2328, 0, 0.7357], ["Au", "2a", 0, 0, 0], ["Au", "2d", 0, 0.5, 0.5], ["I", "4i", 0.2172, 0, 0.1493], ["I", "8j", 0.0357, 0.2656, 0.3177]]}}, "values": {"volume_Å3_per_atom": 40.0, "density_g_per_cm3": 5.51, "formation_energy_eV_per_atom": -0.665, "band_gap_eV": 0.5, "least_direct_gap_eV": 0.55, "magnetic_order": "none"}, "measured": ["Measured at 295 K: a = 13.594 Å, b = 7.932 Å, c = 8.725 Å and β = 119.74° (Matsushita et al., Acta Crystallographica E, 2005; COD 2206809). The relaxed volume is 2.1% smaller. In the measured cell, the relaxed fractional coordinates put every atom within 0.14 Å of its measured place."], "notes_on_the_results": {"notes": ["Relaxed RbAuI₃: space group C2/m, 10 atoms in the primitive cell, 40.00 Å³ per atom, 5.51 g/cm³", "Neighbours: Rb has 9 I at 3.67 to 4.09 Å. Au1 has 6 I (2 at 2.63 and 4 at 3.23 Å, the nearest two 180° apart). Au2 has 6 I (4 at 2.70 and 2 at 3.49 Å) [AuI₄ square]. I1 has 2 Au at 2.63 and 3.49 Å and 3 Rb (1 at 3.67 and 2 at 4.09 Å). I2 has 2 Au at 2.70 and 3.23 Å (162° apart) and 3 Rb (2 at 3.81 and 1 at 3.94 Å).", "Formation energy: −0.665 eV per atom, from bcc Rb (space group Im-3m), fcc Au (space group Fm-3m) and solid I₂ (space group Cmce).", "Magnetism: no moments survive from a start with parallel spins.", "Band gap (rev-vdW-DF2): 0.50 eV, indirect, from a point near k = (0.68, 0, −0.47) to a point near k = (0, 0.5, 0). The least direct gap is 0.55 eV, at a point near k = (0.02, 0.49, 0). Spin–orbit coupling, which is left out, may narrow or close this gap. In our tests on 207 iodides, pooled over methods from PBE and r²SCAN to hybrids and G₀W₀, it took 0.2 eV off the gap in the median, and up to 0.5. Here k is in the reciprocal axes of the conventional cell."]}, "run_times": {"this_calculation": ["VASP, rev-vdW-DF2 single point, 2 runs (10 atoms): 62 s (16 k-points, spin-polarised, light settings) and 2.3 min (4×4×4 k-mesh) on 16 vCPUs.", "The learned potential PET-OMat, finite-difference Hessian to precondition DFT's relaxation, 2 runs (10 atoms): 11 to 12 s each on 4 vCPUs (AMD EPYC).", "VASP, rev-vdW-DF2 relaxation, 2 runs (10 atoms): 6.5 min (60 k-points, 3 steps) and 9.4 min (24 k-points, 5 steps) on 16 vCPUs (AMD EPYC).", "VASP, rev-vdW-DF2 single point with band energies (10 atoms, 60 k-points, bands at 214 k-points): 11 min on 16 vCPUs (AMD EPYC).", "Together these used 8.0 vCPU-hours."]}}